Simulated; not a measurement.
{"formula": "MgZnSeS", "space_group": "P3m1", "property": "point defect", "of": {"defect": "Al on Zn's site"}, "method": {"name": "r²SCAN supercell at one k-point, searched from several starting structures in PBEsol, corrected for its size, and set against HSE06's band edges", "program": "VASP 6.6.1, with our DFT code for the band edges and the permittivity, and pydefect 0.10.1 for the correction"}, "notes": ["Charges from +1 to −1 were calculated, in a supercell of 48 atoms whose images lie 10.4 Å apart. There, at one mean-value k-point, away from Γ, VASP relaxed eleven defect structures with PBEsol, and then, with r²SCAN, the best at each charge that the defect held. A relaxation stops, often at its first step in the second functional, once it is predicted to gain under 4 meV more in the first or 8 meV in the second, and that gain is counted. One that runs out of steps may have up to 50 meV left. The size correction (after Kumagai and Oba) uses a static permittivity of 7.8 to 8.2 by axis.", "The remaining notes are on the crystal's structure and ground state.", "The gap in r²SCAN is typically 20 to 30% too narrow, by our tests."], "caution": "Some of these results are doubtful; see the notes after them.", "values": {"host_band_gap_eV": 2.86, "stable_charges": [1, 0], "transition_levels": [{"charges": "+1/0", "above_valence_band_eV": 2.81, "below_conduction_band_eV": 0.04, "kind": "shallow donor"}], "formation_energy_with_fermi_level_at_valence_band_top_eV": {"+1": -2.08, "0": 0.73}, "formation_energy_with_fermi_level_in_mid_gap_eV": -0.65, "growth_for_these_energies": {"favours_the_defect": "most", "chemical_potentials_from_elements_at_0_K_eV": {"Al": -0.07, "Zn": 0.0}, "in_equilibrium_with": ["the phases into which the crystal would decompose, in its place", "elemental Zn", "solid ZnSe from the Materials Project", "solid ZnAl₂Se₄ from the Materials Project"]}}, "structure": {"cell": {"a": 3.995, "c": 6.586}, "sites": [["Mg", "1a", 0, 0, 0], ["Zn", "1b", "1/3", "2/3", 0.4793], ["Se", "1b", "1/3", "2/3", 0.8512], ["S", "1a", 0, 0, 0.3727]], "relaxed_in": "r²SCAN", "starting_structure": "a calculated one from the Open Quantum Materials Database"}, "ground_state": {"method": "r²SCAN", "program": "our DFT code", "energy_above_hull_meV_per_atom": 86, "magnetic_order": "none"}, "notes_on_the_results": {"notes": ["Aligned by the mean electrostatic potential, HSE06's valence-band top lies 0.37 eV below r²SCAN's, and its conduction-band bottom 0.18 eV above r²SCAN's, whose gap is 2.31 eV with the supercell's settings. Unless it is said below, a deep level stays put while those edges move, so its depth changes by that edge's shift.", "The level (+1/0) is shallow: no deeper state of its electron was found by a search that began in PBEsol, and a hydrogen-like model with a calculated band mass of 0.21 free-electron masses binds it by roughly 0.044 eV.", "At a charge of +1, it has 3 S at 2.32 Å and 1 Se at 2.39 Å, where Zn had 3 S at 2.41 Å and 1 Se at 2.45 Å.", "These energies put the crystal 86 meV per atom above its competing phases of other formulas, so it is taken as level with them, which narrows the chemical potentials' range or fixes them.", "With the Fermi level at the valence-band top, the formation energy is 4.68 eV at a charge of −1. By these runs that charge is never stable, and in a larger cell the defect may not keep it.", "With the Fermi level less than 2.08 eV above the valence-band top its energy is below zero, so it would form until it had pushed the Fermi level back. No growth is in equilibrium with so unstable a crystal. Its own atoms' chemical potentials are on average 0.09 eV higher than those that are used, and one element's may be many times that, which would shift the formation energies, but not the levels.", "Only the nearest neighbours are listed, so longer bonds may be left out. HSE06 often makes so wide a gap too narrow, by a few tenths of an eV or, in the widest, by over 2 eV, so levels may lie further from one edge or both than is given, and one just inside the true gap may be missed. The edges' error also passes into the formation energies of charged states, and of those with a shallow or localised carrier."], "on_the_method": {"known_error": "Twenty donors' levels were 0.15 eV from measured ones on average, but the seven deeper than 0.1 eV were 0.4 off and the worst 1.4; formation energies were 0.5 eV off for Schottky and Frenkel pairs, nearly all in halides, and a like calculation of neutral oxygen vacancies was 0.8 eV off."}}, "run_times": {"this_property": ["Our DFT code, r²SCAN single point (4 atoms, 144 k-points): 6 s on 4 vCPUs (AMD EPYC).", "Our DFT code, HSE06 single point (4 atoms, 144 k-points): 11 s on 16 vCPUs (AMD EPYC).", "Our DFT code, r²SCAN single point with band energies (4 atoms, 243 k-points, bands at 4 k-points): 6 s on 4 vCPUs (AMD EPYC).", "Our DFT code, r²SCAN DFPT Γ-point phonons, permittivity and Born charges with their ground state (4 atoms, 196 k-points, further k-points of its own for the field's response): 20 s on 4 vCPUs (AMD EPYC).", "pydefect, finite-size charge corrections, 13 runs: 2 to 3 s each on 4 vCPUs (AMD EPYC), summing to 36 s.", "Its runs, timed or not, include those on the perfect crystal, and any on an element, but not those behind its hull of competing phases."]}}